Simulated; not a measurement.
{"material": "amorphous As₅₀Te₄₀Se₁₀", "family": "infrared chalcogenide glasses", "design": {"base": "As", "second": "Se", "second_percent": 10, "third": "Te", "third_percent": 40, "fourth": null, "fourth_percent": 0}, "nominal_atomic_percent": {"As": 50.0, "Se": 10.0, "Te": 40.0}, "method": "A learned potential (a NEP) cooled 6 melts of about 100 atoms (starting temperature 1200 K) at 0.7 K/ps, under 0.3 GPa, and another, PET-MAD, annealed them. r²SCAN+rVV10 then relaxed each glass's atoms and volume at 0 K. The melts were cooled under a load, which was chosen to bring six trial glasses near their measured densities. So fast a quench leaves more disorder than a real glass has, and the composition may really crystallise or unmix. VASP then calculated the cells in r²SCAN+rVV10 at one k-point, without spin. A cell counts as relaxed if no force is over 0.15 eV/Å. A learned potential proposes how the ions follow a strain or a field, and directions in which it slides are pinned. That can leave one cell's modulus a fifth too high. The moduli are Voigt's averages, an upper bound. Neighbours are counted within 0.4 Å of the sum of their covalent radii but not across four-membered rings, and their means are over the atoms. The mean bond length averages each kind of bond's median. The formation energy is from the elements' crystals and molecules, whose runs had their own cutoff and k-meshes, with no correction. The electrons' responses are plain r²SCAN's. The spectrum is of independent electrons on a finer mesh, with the empty bands raised by HSE06's shift. Tauc's line is fitted where α is 100,000 to 400,000 per cm. The index is at 1550 nm, from that spectrum alone. The index leaves out the defects' absorption, below the Tauc gap or under 0.25 eV in r²SCAN. A nearly gapless cell's index can be a fifth from the others'.", "check_against_measurements": {"summary": "Against measurements on chalcogenide films and glasses, this method's mean error, and its root-mean-square error in a change, were: density 3% low and 4% (32 cases, and 1 with no value); Young's modulus 14% low and 20% (32 cases); index 7% high and 11% (18 cases); dielectric constant κ 4% high and 24% (8 cases, and 2 with no value); Tauc gap 22% low and 29% (27 cases). Over amorphous materials of all sorts, they were 1% high and 2% for 50 bond lengths, and 1% high and 13% for 53 coordination numbers. Between like materials the Tauc gap did no better than predicting no change. There were too few cases to judge dielectric constant κ. No formation energy or thermal conductivity was compared.", "properties": {"density": {"bar": "met", "least_change_taken_as_resolved": "10%"}, "Young's modulus": {"bar": "missed, with an error in a change of 20%, against a bar of 13% and 44% for predicting no change", "least_change_taken_as_resolved": "22%"}, "refractive index": {"bar": "missed, with an error in a change of 11%, against a bar of 3.5% and 22% for predicting no change", "least_change_taken_as_resolved": "13%"}, "mean bond length": {"bar": "missed, with an error in a change of 2.7% among films, against a bar of 2% and 22% for predicting no change", "least_change_taken_as_resolved": "4%"}, "mean coordination number": {"bar": "missed, with an error in a change of 13% (15% among films), against a bar of 10% and 69% for predicting no change", "least_change_taken_as_resolved": "17%"}}, "failed": {"Tauc gap, between like materials": "an error in a change of 29%, against a bar of 9% and 24% for predicting no change"}}, "remarks": ["Tauc's line is fitted to the cells' mean r²SCAN spectrum of independent electrons, raised by that much, where α is 100,000 to 400,000 cm⁻¹."], "density_g_per_cm3": {"mean": 5.24, "standard_error": 0.017, "cells": 6}, "youngs_modulus_gpa": {"mean": 20.952, "standard_error": 0.766, "cells": 5}, "refractive_index": {"mean": 4.167, "standard_error": 0.064, "cells": 4}, "static_dielectric_constant": {"mean": 22.062, "standard_error": 2.351, "cells": 2}, "tauc_gap_ev": {"mean": 0.801, "standard_error": 0.009, "cells": 4}, "mean_coordination": {"mean": 2.543, "standard_error": 0.016, "cells": 6}, "mean_bond_length_angstrom": {"mean": 2.593, "standard_error": 0.004, "cells": 6}, "formation_energy_ev_per_atom": {"mean": 0.093, "standard_error": 0.002, "cells": 6}, "reuss_lower_bound_on_youngs_modulus_gpa": 19.658, "neighbours": {"As": {"As": {"number": 1.547, "median_distance_angstrom": 2.503}, "Se": {"number": 0.373, "median_distance_angstrom": 2.427}, "Te": {"number": 1.093, "median_distance_angstrom": 2.653}}, "Se": {"As": {"number": 1.867, "median_distance_angstrom": 2.427}, "Te": {"number": 0.117, "median_distance_angstrom": 2.649}}, "Te": {"As": {"number": 1.367, "median_distance_angstrom": 2.653}, "Se": {"number": 0.029, "median_distance_angstrom": 2.649}, "Te": {"number": 0.7, "median_distance_angstrom": 2.823}}}, "spectrum": {"note": "Near and below the gap it includes the defect states that so fast a quench leaves.", "photon_energy_ev": [0.3, 0.8, 1.3, 1.8, 2.3, 2.8, 3.3, 3.8], "epsilon_2": [0.0, 2.513, 5.551, 11.344, 14.88, 15.265, 14.734, 13.577]}, "notes_on_the_results": {"remarks": ["Cell 2 gave no response to a field. Its gap in r²SCAN is under 0.25 eV, which is too narrow for a finite field.", "Cell 3 gave no response to a field. The electrons didn't reach self-consistency.", "Cell 6 gave no elastic constants. They came out unstable, which this method's noise can cause.", "HSE06's highest filled and lowest empty levels at Γ, which may be a defect's, lie 0.74, 0.33, 0.63, 0.98 eV apart in the cells. It puts the six levels on each side of the gap 0.34 eV further apart, on average, than r²SCAN does.", "The cells' own indices are 4.164, 4.227, 4.285, 3.985, and those cells' mean density is 5.220 g/cm³."]}, "run_times": ["melt and quench on a learned NEP in LAMMPS, and an anneal on PET-MAD-S 1.6, 6 runs (100 atoms): 758 to 792 s each on 4 vCPUs (Intel Xeon).", "r²SCAN+rVV10 relaxation in VASP, 6 runs (100 atoms): 1,428 to 2,679 s each on 16 vCPUs (AMD EPYC, Intel Xeon).", "r²SCAN response to a field in VASP, 2 runs (100 atoms): 2,045 to 7,191 s each on 16 vCPUs (AMD EPYC).", "r²SCAN+rVV10 force constants in VASP, 2 runs (100 atoms): 611 to 633 s each on 16 vCPUs (AMD EPYC, Intel Xeon).", "r²SCAN+rVV10 elastic constants in VASP, 5 runs (100 atoms): 718 to 1,018 s each on 16 vCPUs (AMD EPYC, Intel Xeon).", "HSE06 levels in VASP, 4 runs (100 atoms): 177 to 547 s each on 16 vCPUs (AMD EPYC, Intel Xeon).", "r²SCAN optical spectrum in VASP, 4 runs (100 atoms): 584 to 824 s each on 16 vCPUs (AMD EPYC).", "r²SCAN response to a field in VASP, with no result, 2 runs: 188 to 11,323 s each on 16 vCPUs (AMD EPYC, Intel Xeon).", "r²SCAN+rVV10 elastic constants in VASP, with no result: 1,336 s on 16 vCPUs (AMD EPYC)."]}